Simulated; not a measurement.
{"formula": "Cu2AlBS4", "space_group": "I-4", "property": "infrared spectrum", "method": {"name": "r²SCAN, from the harmonic vibrations at Γ and the Born charges", "program": "dft", "known_error": "In our tests of r²SCAN on 200 measured infrared and Raman lines of 41 crystals, half of the frequencies were within 1.6% and nine in ten within 7%, soft ones worst, but no intensity was compared with a measurement."}, "notes": ["By symmetry, the optical modes are 3A, seen in Raman spectra alone; and 6B + 6E, seen in both Raman and infrared spectra.", "Only a few kinds of bond are examined in naming a mode's motion, so it may also stretch others.", "The lines are at their harmonic, transverse frequencies. Stability away from Γ wasn't calculated. Intensities are areas, averaged over directions and for a mole of the formula as it's written. A relative one has the largest as 100, and is null where symmetry forbids the line. Brackets give the direction of the field that is absorbed. Only the main shares of the kinetic energy are given.", "The remaining notes are on the crystal's structure and ground state.", "r²SCAN puts Cu's and Ag's filled d levels too high, so such a compound's gap is typically 0.6 to 1.1 eV too narrow, and can close."], "structure": {"cell": {"a": 5.122, "c": 9.85}, "sites": [["Cu", "2a", 0, 0, 0], ["Cu", "2c", 0, 0.5, 0.25], ["Al", "2b", 0, 0, 0.5], ["B", "2d", 0, 0.5, 0.75], ["S", "8g", 0.2192, 0.2794, 0.6362]], "relaxed_in": "r²SCAN", "starting_structure": "a calculated one, made by putting other elements into a structure from the Materials Project or the Crystallography Open Database and relaxing it with the learned potential PET-OMat"}, "values": {"infrared_active_lines": 12, "strongest_line_cm-1": 602, "its_intensity_km_per_mol": 1124, "total_intensity_km_per_mol": 2834, "highest_polar_longitudinal_frequency_cm-1": 631, "lines": [{"frequency_cm-1": 91, "symmetry": "E (⊥ c)", "relative_intensity": 0, "raman_active": true, "kinetic_energy": "Cu 81%, S 16%"}, {"frequency_cm-1": 111, "symmetry": "B (∥ c)", "relative_intensity": 0, "raman_active": true, "kinetic_energy": "Cu 92%"}, {"frequency_cm-1": 146, "symmetry": "B (∥ c)", "relative_intensity": 0, "raman_active": true, "kinetic_energy": "Cu 50%, S 26%, Al 21%"}, {"frequency_cm-1": 166, "symmetry": "E (⊥ c)", "relative_intensity": 0, "raman_active": true, "kinetic_energy": "Cu 53%, S 28%, Al 17%"}, {"frequency_cm-1": 249, "symmetry": "E (⊥ c)", "relative_intensity": 13, "raman_active": true, "kinetic_energy": "S 67%", "motion": "stretches Cu–S"}, {"frequency_cm-1": 302, "symmetry": "B (∥ c)", "relative_intensity": 12, "raman_active": true, "kinetic_energy": "S 69%, Al 21%", "motion": "stretches Cu–S"}, {"frequency_cm-1": 313, "symmetry": "E (⊥ c)", "relative_intensity": 2, "raman_active": true, "kinetic_energy": "S 81%", "motion": "stretches Cu–S"}, {"frequency_cm-1": 323, "symmetry": "A", "relative_intensity": null, "raman_active": true, "kinetic_energy": "S 100%", "motion": "bends BS₄ groups"}, {"frequency_cm-1": 333, "symmetry": "B (∥ c)", "relative_intensity": 0, "raman_active": true, "kinetic_energy": "S 90%", "motion": "bends BS₄ groups"}, {"frequency_cm-1": 341, "symmetry": "A", "relative_intensity": null, "raman_active": true, "kinetic_energy": "S 100%", "motion": "turns BS₄ groups"}, {"frequency_cm-1": 411, "symmetry": "A", "relative_intensity": null, "raman_active": true, "kinetic_energy": "S 100%", "motion": "stretches B–S symmetrically"}, {"frequency_cm-1": 449, "symmetry": "E (⊥ c)", "relative_intensity": 48, "raman_active": true, "kinetic_energy": "S 52%, Al 48%", "motion": "stretches Al–S"}, {"frequency_cm-1": 467, "symmetry": "B (∥ c)", "relative_intensity": 39, "raman_active": true, "kinetic_energy": "S 55%, Al 45%", "motion": "stretches Al–S"}, {"frequency_cm-1": 602, "symmetry": "E (⊥ c)", "relative_intensity": 100, "raman_active": true, "kinetic_energy": "B 86%", "motion": "stretches B–S antisymmetrically"}, {"frequency_cm-1": 604, "symmetry": "B (∥ c)", "relative_intensity": 37, "raman_active": true, "kinetic_energy": "B 87%", "motion": "stretches B–S antisymmetrically"}]}, "ground_state": {"method": "r²SCAN", "program": "dft", "energy_above_hull_meV_per_atom": 12, "magnetic_order": "none"}, "notes_on_the_results": {"notes": ["The Born charges, as means over directions and each element's atoms, are 0.56 for Cu, 2.77 for Al, 1.98 for B and −1.47 for S. A line's dipole needn't follow from the mean Born charges, since their principal values run from −2.23 to −0.86 for S."]}, "run_times": {"this_property": ["r²SCAN DFPT Γ-point phonons, permittivity and Born charges with their ground state (8 atoms, 128 k-points, further k-points of its own for the field's response): 17 s on 16 vCPUs (AMD EPYC)."]}}